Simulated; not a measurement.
{"formula": "Rb2KVF6", "space_group": "C2/m", "property": "lattice thermal conductivity", "of": {"temperature_K": 300}, "method": {"name": "harmonic phonons by finite displacements in r²SCAN+U", "program": "Our DFT code for the forces and phonopy 4.13 for the interpolation, with our own scripts for the force constants and sums", "known_error": "In our tests of r²SCAN, 11 of 136 crystals with a measured structure had an imaginary mode, and in 7 crystals whose lowest mode was at 20i to 73i cm⁻¹, VASP's lay within 9 cm⁻¹ of it."}, "notes": ["Wavevectors q are in the reciprocal axes of the conventional cell.", "The remaining notes are on the crystal's structure and ground state.", "In our tests on five chlorides and bromides, the gap in r²SCAN with a U was up to 1.5 eV too narrow. We have tested no fluoride, whose gap may be several eV too narrow.", "r²SCAN+U can choose the wrong magnetic order, or give one to a crystal that really has none.", "With a U, an order of the d orbitals can distort a crystal far more than it really does."], "caution": "Some of these results are doubtful; see the notes after them.", "structure": {"cell": {"a": 10.818, "b": 6.192, "c": 6.372, "beta": 125.36}, "sites": [["Rb", "4i", 0.2466, 0, 0.7453], ["K", "2a", 0, 0, 0], ["V", "2d", 0, 0.5, 0.5], ["F", "4i", 0.2843, 0, 0.2267], ["F", "8j", 0.0316, 0.2786, 0.3181]], "relaxed_in": "r²SCAN+U (U = 1 eV on V)", "starting_structure": "a measured one from the Crystallography Open Database"}, "values": {"conductivity_W_per_m_K": null}, "ground_state": {"method": "r²SCAN+U", "program": "our DFT code", "energy_above_hull_meV_per_atom": 0, "magnetic_order": "ferromagnetic", "kind_of_order_is_decided_in_this_method": false}, "notes_on_the_results": {"notes": ["No conductivity was calculated, since the Boltzmann equation needs every phonon to be real.", "There are imaginary modes at 2 of the 6 wavevectors that were calculated. The lowest calculated mode is 20i cm⁻¹ at q = (0, 0, 1/2). It has 53% of its kinetic energy on F and 41% on Rb. F moves furthest. So the crystal would probably distort at 0 K, unless zero-point motion prevents it. Heat can make such a structure stable, which harmonic phonons can't show.", "Its d or f orbitals are ordered, and how its modes split depends on which of their states the search found.", "The remaining notes are on the crystal's structure and ground state.", "The crystal's relaxation began in space group Fm-3m with 10 atoms in the primitive cell, and didn't keep that symmetry.", "The magnetic order is undecided, since the lowest states are too close to rank with confidence."]}, "run_times": {"this_property": ["Our DFT code, r²SCAN+U single point (10 atoms, 128 k-points, spin-polarised): 34 s on 4 vCPUs (AMD EPYC).", "Our DFT code, r²SCAN+U single point, 84 runs (spin-polarised): from 18 s (10 atoms, 128 k-points) to 67 s (20 atoms, 64 k-points) on 16 vCPUs (AMD EPYC), summing to 53 min.", "Our DFT code, PBEsol+U single point, 5 runs (10 atoms, spin-polarised): from 7 s (3×3×3 k-mesh, light settings) to 22 s (6×6×6 k-mesh) on 4 vCPUs (AMD EPYC), summing to 68 s.", "Our DFT code, PBEsol+U search for the lowest filling of the orbitals, 2 runs (10 atoms, 16 k-points, spin-polarised, light settings): 5 to 34 s each on 4 vCPUs (AMD EPYC).", "Our DFT code, PBEsol+U relaxation (10 atoms, 60 k-points, spin-polarised, 5 steps): 23 s on 4 vCPUs (AMD EPYC).", "Our DFT code, PBEsol+U single point with band energies (10 atoms, 6×6×6 k-mesh, bands at 116 k-points, spin-polarised): 14 s on 16 vCPUs (AMD EPYC).", "Our DFT code, PBEsol+U single point with band energies (10 atoms, 6×6×6 k-mesh, bands at 10 k-points, spin-polarised): 26 s on 4 vCPUs (AMD EPYC).", "Our DFT code, PBEsol+U DFPT permittivity and Born charges with their ground state (10 atoms, 100 k-points, further k-points of its own for the field's response, spin-polarised): 49 s on 16 vCPUs (AMD EPYC).", "phonopy, phonon spectrum and thermal properties from given force constants (10 atoms): 4 s on 4 vCPUs (AMD EPYC).", "phonopy, phonon density of states from given force constants (10 atoms): 2 s on 4 vCPUs (AMD EPYC).", "Together these used 15 vCPU-hours."]}}